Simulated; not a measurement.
{"formula": "BeTe", "space_group": "P6_3mc", "property": "point defect", "of": {"defect": "O on Te's site"}, "method": {"name": "r²SCAN supercell at one k-point, searched from several starting structures in PBEsol, corrected for its size, and set against HSE06's band edges", "program": "VASP 6.6.1, with our DFT code for the band edges and the permittivity, and pydefect 0.10.1 for the correction"}, "notes": ["Charges from +2 to −2 were calculated, in a supercell of 48 atoms whose images lie 10.3 Å apart. There, at one mean-value k-point, away from Γ, VASP relaxed 19 defect structures with PBEsol, and then, with r²SCAN, the best at each charge that the defect held. A relaxation stops, often at its first step in the second functional, once it is predicted to gain under 4 meV more in the first or 8 meV in the second, and that gain is counted. One that runs out of steps may have up to 50 meV left. The size correction (after Kumagai and Oba) uses a static permittivity of 7.9 to 8.3 by axis.", "O₂ is taken as no richer than at 1000 K and 1 bar, and all else is at 0 K.", "An electron that might trap itself beside it wasn't sought. Only the nearest neighbours are listed, so longer bonds may be left out. HSE06 often makes so wide a gap too narrow, by a few tenths of an eV or, in the widest, by over 2 eV, so levels may lie further from one edge or both than is given, and one just inside the true gap may be missed. The edges' error also passes into the formation energies of charged states, and of those with a shallow or localised carrier.", "The remaining notes are on the crystal's structure and ground state.", "The gap in r²SCAN is typically 20 to 30% too narrow, by our tests.", "With spin–orbit coupling a gap in r²SCAN is usually too narrow, so it needn't be nearer the real one than the gap without."], "values": {"host_band_gap_eV": 2.92, "stable_charges": [0, -2], "transition_levels": [{"charges": "0/-2", "above_valence_band_eV": 1.75, "below_conduction_band_eV": 1.16}], "formation_energy_with_fermi_level_at_valence_band_top_eV": {"0": 2.91, "-1": 5.25, "-2": 6.42}, "formation_energy_with_fermi_level_in_mid_gap_eV": 2.91, "growth_for_these_energies": {"favours_the_defect": "most", "chemical_potentials_from_elements_at_0_K_eV": {"O": -5.04, "Te": 0.0}, "in_equilibrium_with": ["solid BeO from the Materials Project"]}}, "structure": {"cell": {"a": 3.987, "c": 6.582}, "sites": [["Be", "2b", "1/3", "2/3", 0], ["Te", "2b", "1/3", "2/3", 0.3736]], "relaxed_in": "r²SCAN", "starting_structure": "a calculated one from the Materials Project"}, "ground_state": {"method": "r²SCAN", "program": "our DFT code", "energy_above_hull_meV_per_atom": 6, "magnetic_order": "none"}, "notes_on_the_results": {"notes": ["Aligned by the mean electrostatic potential, HSE06's valence-band top lies 0.28 eV below r²SCAN's, and its conduction-band bottom 0.07 eV above r²SCAN's, whose gap is 2.57 eV with the supercell's settings. These values leave out spin–orbit coupling, which narrows the ground state's gap by 0.29 eV. Unless it is said below, a deep level stays put while those edges move, so its depth changes by that edge's shift.", "The level (0/−2) takes more than one electron at once (negative U), and there the charge −1 lies 0.59 eV higher.", "At a charge of 0, it has 3 Be at 1.62 Å, where Te had 4 Be at 2.45 Å (of which 1 Be is now 3.72 Å away), and lies 0.7 Å off the site, and 4 Be atoms have moved 0.6 to 0.7 Å off their sites. At a charge of −2, it has 3 Be at 1.47 to 1.60 Å, where Te had 4 Be at 2.45 Å (of which 1 Be is now 3.37 Å away), and lies 1.0 Å off the site, and one Be atom has moved 2.6 Å towards the defect's site.", "The remaining notes are on the crystal's structure and ground state.", "The crystal lies 6 meV per atom above another structure of this formula, one from the Materials Project in space group F-43m."], "on_the_method": {"known_error": "This sort of defect wasn't checked systematically, but donors' levels deeper than 0.1 eV were 0.4 eV from measured ones on average, and anion vacancies' 0.6 eV; formation energies were 0.5 eV off for Schottky and Frenkel pairs, nearly all in halides, and a like calculation of neutral oxygen vacancies was 0.8 eV off."}}, "run_times": {"this_property": ["Our DFT code, r²SCAN single point (4 atoms, 144 k-points): 3 s on 4 vCPUs (AMD EPYC).", "Our DFT code, HSE06 single point (4 atoms, 144 k-points): 9 s on 16 vCPUs (AMD EPYC).", "Our DFT code, r²SCAN single point with band energies (4 atoms, 320 k-points, bands at 4 k-points): 8 s on 4 vCPUs (AMD EPYC).", "Our DFT code, r²SCAN DFPT Γ-point phonons, permittivity and Born charges with their ground state (4 atoms, 144 k-points, 600-point k-mesh for the density and further k-points of its own for the field's response): 31 s on 4 vCPUs (AMD EPYC).", "pydefect, finite-size charge corrections, 17 runs: 2 to 5 s each on 4 vCPUs (AMD EPYC), summing to 55 s.", "Its runs, timed or not, include those on the perfect crystal, and any on an element, but not those behind its hull of competing phases."]}}